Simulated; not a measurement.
{"formula": "Ti2O", "space_group": "P-3m1", "property": "phonon spectrum", "method": {"name": "harmonic phonons by finite displacements in r²SCAN", "program": "The DFT code for the forces and phonopy 4.13 for the interpolation, with our own scripts for the force constants and sums", "known_error": "In our tests on crystals that r²SCAN makes metals without moments, the entropy at 298 K was typically 2% from the measured one and at worst 13% too low (13 crystals), the highest optical frequency at Γ, without any longitudinal shift, typically 4% and at worst 14% (14), and the zone's boundary wasn't tested."}, "notes": ["The force constants are from frozen waves at 8 distinct wavevectors, on a superlattice that is at least 9 Å across.", "The electrons are smeared by 0.15 eV, which weakens any anomaly that comes from the Fermi surface.", "On a superlattice under 10 Å across the displacements may be off by 5% or more, since it has few of the long waves on which they rest.", "The sums over the modes are given whether or not the crystal survives to each temperature, and leave out anharmonicity, thermal expansion and the electrons' part.", "The k-points can move a metal's low modes far: in our tests a denser mesh raised one by half in one metal, and made a large imaginary one real in another.", "An instability that the Fermi surface causes between the calculated wavevectors could be missed, as could a weak one to a uniform strain.", "The Debye temperature is that of a Debye spectrum with the same mean frequency, and can lie far from the usual one, which rests on the sound waves.", "The dispersion's lines are in the reciprocal axes of the conventional cell, and run from Γ up to the wave that doubles the primitive cell. A point with * is interpolated, which is least sure for the lowest branches, and can make a real mode imaginary. On a superlattice under 10 Å across, a low mode with * can be off by half or more, as one was in our test of HfVGe.", "The remaining notes are on the crystal's structure and ground state.", "A real form can lie above another if it is made at high pressure or temperature. DFT can also misrank two forms, as r²SCAN puts rutile above anatase, and hcp Co above bcc."], "caution": "The crystal's structure or ground state is in some doubt; see the notes after the results.", "structure": {"cell": {"a": 2.952, "c": 4.813}, "sites": [["Ti", "2d", "1/3", "2/3", 0.2688], ["O", "1a", 0, 0, 0]], "relaxed_in": "r²SCAN", "starting_structure": "a calculated one from the Materials Project"}, "values": {"has_imaginary_modes": false, "highest_frequency_cm-1": 524, "optical_frequencies_at_gamma_cm-1": [171, 171, 319, 417, 417, 498], "frequencies_at_zone_boundary_cm-1": {"A": [133, 133, 159, 159, 244, 275, 401, 401, 524], "M": [207, 227, 256, 274, 327, 370, 411, 423, 476], "L": [212, 217, 242, 262, 335, 350, 418, 418, 471]}, "dispersion_cm-1": {"(ζ, 0, 0)": {"ζ = 0": [0, 0, 0, 171, 171, 319, 417, 417, 498], "ζ = 1/8*": [79, 82, 133, 184, 199, 302, 414, 423, 487], "ζ = 1/4": [149, 150, 214, 242, 259, 285, 410, 433, 467], "ζ = 3/8*": [191, 205, 244, 272, 305, 340, 410, 429, 469], "ζ = 1/2": [207, 227, 256, 274, 327, 370, 411, 423, 476]}, "(ζ, ζ, 0)": {"ζ = 0": [0, 0, 0, 171, 171, 319, 417, 417, 498], "ζ = 1/6*": [149, 195, 214, 269, 274, 288, 413, 440, 458], "ζ = 1/4": [203, 241, 254, 284, 306, 353, 422, 444, 456], "ζ = 1/3*": [236, 236, 289, 289, 303, 366, 423, 455, 455], "ζ = 1/2": [207, 227, 256, 274, 327, 370, 411, 423, 476]}, "(0, 0, ζ)": {"ζ = 0": [0, 0, 0, 171, 171, 319, 417, 417, 498], "ζ = 1/8*": [44, 44, 80, 171, 171, 317, 415, 415, 502], "ζ = 1/4*": [85, 85, 152, 169, 169, 309, 409, 409, 511], "ζ = 3/8*": [117, 117, 165, 165, 211, 293, 404, 404, 521], "ζ = 1/2": [133, 133, 159, 159, 244, 275, 401, 401, 524]}}, "density_of_states": {"bin_width_cm-1": 40, "percent_of_modes": [0, 0, 1, 3, 10, 18, 14, 12, 8, 1, 20, 12, 1, 0]}, "mean_frequency_cm-1": 311, "mean_frequency_by_element_cm-1": {"Ti": 258, "O": 418}, "debye_temperature_of_the_mean_frequency_K": 597, "widest_gap_cm-1": 31, "branch_groups": [{"branches": 6, "range_cm-1": [0, 370], "kinetic_energy_percent": {"Ti": 95}}, {"branches": 3, "range_cm-1": [401, 524], "kinetic_energy_percent": {"O": 90}}], "zero_point_energy_meV_per_atom": 57.9, "vibrational_free_energy_meV_per_atom": {"50 K": 58, "100 K": 57, "200 K": 50, "298 K": 34, "600 K": -51, "1000 K": -222}, "vibrational_entropy_J_per_K_mol_atoms": {"50 K": 0.4, "100 K": 3.0, "200 K": 11.3, "298 K": 18.8, "600 K": 34.4, "1000 K": 46.8}, "isochoric_heat_capacity_J_per_K_mol_atoms": {"50 K": 1.3, "100 K": 7.3, "200 K": 16.6, "298 K": 20.5, "600 K": 23.7, "1000 K": 24.5}, "isochoric_specific_heat_at_298_K_J_per_g_K": 0.551, "mean_on_site_force_constant_N_per_m": {"Ti": 202, "O": 169}, "rms_displacement_along_one_axis_at_298_K_Å": {"Ti": 0.058, "O": 0.065}, "rms_displacement_along_one_axis_at_0_K_Å": {"Ti": 0.039, "O": 0.052}, "rms_displacement_by_axis_at_298_K_Å": {"Ti": {"c": 0.058, "perpendicular to c": 0.059}, "O": {"c": 0.063, "perpendicular to c": 0.065}}}, "ground_state": {"method": "r²SCAN", "program": "dft", "energy_above_hull_meV_per_atom": 6, "magnetic_order": "none"}, "notes_on_the_results": {"notes": ["The zone's boundary is listed only where a wave doubles the cell. The softest mode there has 89% of its kinetic energy on Ti and 11% on O, and moves the atoms mostly perpendicular to c. Ti moves furthest.", "The remaining notes are on the crystal's structure and ground state.", "The crystal lies 6 meV per atom above another structure of this formula, one built by analogy with a form of Ti₆O₂N, in space group Pnnm."]}, "run_times": {"this_property": ["r²SCAN single point (3 atoms, 4,608 k-points): 4 s on 4 vCPUs (AMD EPYC).", "r²SCAN single point, 26 runs: from 10 s (3 atoms, 4,608 k-points) to 1.7 min (12 atoms, 1,152 k-points) on 16 vCPUs, summing to 18 min.", "phonopy, phonon spectrum and thermal properties from given force constants (3 atoms): 1 s on 4 vCPUs (AMD EPYC).", "phonopy, phonon density of states from given force constants (3 atoms): 1 s on 4 vCPUs (AMD EPYC).", "phonopy, phonon dispersion from given force constants (3 atoms): 1 s on 4 vCPUs (AMD EPYC).", "Together these used 4.8 vCPU-hours."]}}